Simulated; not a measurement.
{"material": "amorphous SiO₂/largely crystalline HfO₂ with an oxide layer of 50% Ba and 50% In, at 3.6×10¹⁴ cations/cm²", "family": "thinner and thicker dipole layers between amorphous silica and largely crystalline hafnia", "design": {"dopant": "Ba", "codopant": "In", "share": 50, "cations": 4}, "added_cations_1e14_per_cm2": {"Ba": 1.81, "In": 1.81}, "method": "Learned potentials made this structure. NEP89 quenched the two films, and PET-MAD relaxed them, and then, with every mass set to 25 u, melted the middle of the stack at 5000 K, held it at 3200 K for 4.5 ps, cooled it to 1400 K in 9 ps and then to 100 K, and relaxed it. r²SCAN at 500 eV (PAW, Γ point, dipole correction) then relaxed it for up to 12 steps, towards 0.12 eV/Å. Atoms tagged 0 stayed where the potentials put them, and those tagged 2 moved as one body. The undoped stacks' and crystalline oxides' values were calculated beforehand in the DFT code, with the same PAW files. A threshold shift is the vacuum step of a blank, which is the same stack with a layer of HfO₂, less this stack's. The blank's layer has as many cations as this one. What HSE06 adds to the blank is taken from a blank with eight. No cell was tested for whether bonds still join the silica to the hafnia.", "check_against_measurements": "At this dose the method failed its check. With La, Al and Y, mean shifts from the blank were 0.165 V off, where predicting no shift gives 0.166, though the three came out in the measured order. From the stack with no layer, which wasn't the check's zero, they were 0.05 V off. The measured values were interpolated or scaled from other doses, and the other elements and quantities are unchecked at this one. No measured shift was compared for Ba. No measured shift was compared for In.", "limits": "There is no silicon channel, gate metal or fixed charge, and the layer was put at the interface by hand. The potentials have no explicit long-range electrostatics. PET-MAD's energies favour large dipoles more than r²SCAN's do, so it probably exaggerates differences between layers. The slab's free faces can set its gap. The melt's height is fixed by an assumed volume for each oxide, which the added thickness mostly repeats.", "note": "This is one small glass. Its step scatters from glass to glass by 0.6 to 1.2 V, depending on the layer, so only the mean of many is a prediction. A state's shares are as the DFT code divides it among the atoms, and another division would give other shares.", "zero_of_the_shifts": "The blank only adds HfO₂ to HfO₂, which should shift nothing, yet its vacuum step lies 0.21 ± 0.05 V from that of the stack with no layer, for an unknown cause. So the zero of these shifts is unsure by about that much, and those from the blank were mostly more negative than the measured ones.", "threshold_shift_of_all_cells_V": {"mean": -0.468, "standard_error": 0.082, "cells": 128, "mean_from_the_stack_with_no_layer": -0.255}, "r2SCAN": {"vacuum_step_hafnia_less_silica_eV": -0.576, "slab_gap_eV": 3.274, "highest_filled_state_shares": {"Si": 0.0, "O": 0.96, "Hf": 0.04, "Ba": 0.0, "In": 0.0}, "lowest_empty_state_shares": {"Si": 0.03, "O": 0.54, "Hf": 0.07, "Ba": 0.01, "In": 0.36}, "threshold_shift_V": -0.684, "largest_force_left_eV_per_angstrom": 0.06, "dopants": {"Ba": {"effective_coordination_number": 5.63, "oxygen_bond_angstrom": 2.722, "share_of_its_oxygens_on_Si": 0.46, "share_of_its_oxygens_on_Hf": 0.69}, "In": {"effective_coordination_number": 4.1, "oxygen_bond_angstrom": 2.101, "share_of_its_oxygens_on_Si": 0.38, "share_of_its_oxygens_on_Hf": 0.62}}, "Si_O_Si_bridges": 43, "oxygens_on_one_Si": 10, "O_O_bonds": 0}, "structure_from_the_learned_potentials": {"cell_angstrom": [10.5, 10.5, 28.0], "elements": "Si O Si O O O O O O Si O O O O Si Si O Si O Si O O O O Si O Si Si O O Si O O Si Si Si O O O Si O Si O O O Si Si Si Si O O O O O O O O O O O Si Si O O Si O O Si O O O O O O O Hf Hf O O Hf O O O Hf O O Hf O Hf O O Hf O Hf O O Hf Hf O O Hf O O Hf O O O O Hf Hf Hf O O O O O Hf O Hf O O O O O O O O Hf Hf O O O Hf Hf Hf O O O O O O Hf Hf O Ba In O Ba O O O O In", "tags": "000101000011010100011110011110011111011001010010000110010001110111100011112121111121212121212111112212112121222211122122222112111221221212221222111111111", "positions_angstrom": [[9.522, 5.212, 6.424], [1.116, 10.161, 7.635], [8.882, 2.516, 6.417], [0.837, 9.746, 14.409], [2.77, 6.05, 5.592], [0.972, 3.312, 15.196], [8.828, 3.955, 5.64], [6.67, 3.954, 8.99], [2.35, 8.626, 5.71], [1.227, 9.735, 6.045], [1.76, 8.117, 12.505], [0.662, 1.089, 16.758], [7.623, 1.512, 6.15], [4.952, 8.159, 10.159], [9.323, 7.994, 6.364], [3.336, 4.479, 9.156], [2.025, 3.406, 5.329], [4.542, 7.228, 8.875], [2.175, 1.933, 7.38], [1.881, 0.942, 11.427], [8.482, 1.195, 10.484], [0.136, 1.284, 9.097], [1.608, 2.49, 11.718], [5.944, 7.46, 8.056], [6.15, 8.318, 6.676], [0.576, 0.001, 11.8], [9.478, 5.539, 11.213], [9.304, 7.959, 9.407], [2.514, 0.751, 9.901], [8.635, 5.38, 7.792], [1.447, 2.0, 5.923], [6.542, 10.052, 11.039], [6.116, 2.155, 10.887], [7.66, 7.124, 13.256], [10.42, 2.223, 15.822], [1.617, 4.094, 11.539], [1.71, 0.561, 5.202], [4.238, 3.191, 9.54], [6.556, 7.698, 12.185], [3.375, 7.465, 6.16], [9.518, 6.581, 5.582], [7.175, 0.993, 11.424], [7.717, 8.217, 6.256], [4.238, 5.779, 9.54], [3.365, 7.484, 7.785], [2.111, 4.739, 6.305], [1.467, 9.63, 12.893], [8.258, 4.146, 8.767], [6.875, 0.624, 7.316], [3.033, 4.495, 7.601], [9.944, 7.774, 7.87], [8.706, 8.259, 13.756], [0.226, 4.822, 11.942], [5.924, 9.937, 6.768], [8.842, 2.826, 8.015], [9.776, 9.435, 9.814], [4.935, 7.755, 5.705], [0.576, 4.932, 6.804], [10.242, 9.147, 5.676], [9.973, 6.797, 10.321], [9.273, 0.39, 9.328], [5.757, 2.673, 9.395], [5.98, 1.523, 8.309], [7.707, 7.932, 9.824], [6.459, 8.467, 10.764], [8.842, 4.406, 10.24], [8.422, 5.95, 12.364], [1.67, 0.915, 8.532], [10.326, 1.927, 6.045], [8.086, 10.448, 8.162], [2.724, 4.754, 12.478], [2.766, 0.179, 12.609], [10.03, 5.867, 17.027], [1.574, 8.567, 18.232], [1.469, 4.644, 22.794], [3.254, 9.724, 18.831], [8.474, 6.089, 21.264], [6.662, 6.06, 17.058], [4.807, 8.529, 18.417], [10.402, 7.224, 18.546], [9.348, 1.34, 14.952], [1.548, 0.719, 19.196], [6.717, 2.254, 20.788], [0.019, 1.928, 18.618], [1.463, 2.201, 22.731], [5.085, 8.391, 15.712], [3.218, 3.497, 22.37], [3.238, 10.12, 16.838], [6.719, 3.504, 22.374], [3.536, 5.275, 16.784], [4.972, 9.895, 22.79], [3.474, 4.608, 18.713], [10.216, 7.496, 20.773], [1.568, 8.95, 16.245], [8.603, 1.243, 19.056], [1.381, 6.072, 19.112], [9.142, 9.688, 15.07], [5.824, 9.773, 16.944], [6.722, 10.224, 20.977], [8.475, 9.901, 22.788], [6.497, 2.178, 18.665], [3.222, 4.968, 20.978], [9.696, 3.071, 17.055], [6.544, 7.27, 18.707], [10.219, 10.223, 20.966], [4.282, 6.039, 14.031], [3.217, 2.246, 20.782], [1.75, 3.529, 18.14], [4.972, 0.838, 21.268], [10.222, 8.75, 22.356], [1.47, 0.835, 21.255], [10.211, 2.25, 20.776], [10.053, 8.765, 16.593], [1.952, 4.403, 9.969], [7.549, 3.798, 18.453], [8.47, 2.208, 22.74], [4.972, 6.086, 21.267], [7.266, 10.183, 15.382], [3.224, 8.749, 22.36], [6.732, 7.502, 20.782], [3.226, 7.495, 20.778], [3.224, 10.22, 20.97], [4.966, 4.647, 22.798], [1.791, 7.088, 15.504], [4.924, 0.578, 19.094], [1.472, 7.453, 22.726], [4.782, 3.237, 18.429], [5.194, 6.495, 15.666], [7.025, 1.82, 14.894], [8.482, 7.458, 22.738], [6.721, 4.974, 20.984], [6.157, 1.364, 16.821], [8.47, 0.842, 21.262], [1.471, 6.081, 21.26], [8.246, 4.723, 16.938], [4.965, 2.204, 22.744], [8.499, 6.546, 19.098], [4.977, 7.454, 22.736], [8.471, 4.652, 22.795], [10.221, 4.968, 20.974], [4.935, 5.999, 19.221], [6.727, 8.751, 22.366], [10.218, 3.498, 22.366], [1.473, 9.895, 22.781], [3.441, 2.186, 16.105], [2.403, 6.525, 13.53], [7.671, 3.653, 15.406], [5.507, 4.32, 12.663], [7.429, 1.288, 12.953], [6.863, 6.358, 14.416], [5.29, 2.498, 14.369], [7.287, 8.886, 17.834], [1.357, 4.988, 16.556]]}, "structure_after_r2SCAN": {"cell_angstrom": [10.5, 10.5, 28.0], "elements": "Si O Si O O O O O O Si O O O O Si Si O Si O Si O O O O Si O Si Si O O Si O O Si Si Si O O O Si O Si O O O Si Si Si Si O O O O O O O O O O O Si Si O O Si O O Si O O O O O O O Hf Hf O O Hf O O O Hf O O Hf O Hf O O Hf O Hf O O Hf Hf O O Hf O O Hf O O O O Hf Hf Hf O O O O O Hf O Hf O O O O O O O O Hf Hf O O O Hf Hf Hf O O O O O O Hf Hf O Ba In O Ba O O O O In", "tags": "000101000011010100011110011110011111011001010010000110010001110111100011112121111121212121212111112212112121222211122122222112111221221212221222111111111", "positions_angstrom": [[9.522, 5.212, 6.424], [1.116, 10.161, 7.635], [8.882, 2.516, 6.417], [1.204, 9.652, 14.332], [2.77, 6.05, 5.592], [1.42, 3.119, 15.153], [8.828, 3.955, 5.64], [6.67, 3.954, 8.99], [2.35, 8.626, 5.71], [1.227, 9.735, 6.045], [2.23, 8.107, 12.417], [1.085, 0.866, 16.643], [7.623, 1.512, 6.15], [4.996, 8.13, 10.173], [9.323, 7.994, 6.364], [3.361, 4.472, 9.154], [2.025, 3.406, 5.329], [4.542, 7.228, 8.875], [2.175, 1.933, 7.38], [2.041, 0.958, 11.407], [8.51, 1.23, 10.431], [0.148, 1.282, 9.089], [1.704, 2.488, 11.72], [5.944, 7.46, 8.056], [6.15, 8.318, 6.676], [0.823, -0.091, 11.776], [9.581, 5.508, 11.17], [9.34, 7.95, 9.414], [2.582, 0.779, 9.85], [8.635, 5.38, 7.792], [1.447, 2.0, 5.923], [6.601, 10.037, 10.967], [6.151, 2.129, 10.892], [7.827, 7.109, 13.198], [10.838, 2.035, 15.733], [1.722, 4.101, 11.561], [1.71, 0.561, 5.202], [4.256, 3.179, 9.529], [6.675, 7.73, 12.201], [3.375, 7.465, 6.16], [9.518, 6.581, 5.582], [7.234, 0.963, 11.389], [7.717, 8.217, 6.256], [4.266, 5.77, 9.514], [3.365, 7.484, 7.785], [2.111, 4.739, 6.305], [1.823, 9.589, 12.819], [8.258, 4.146, 8.767], [6.875, 0.624, 7.316], [3.033, 4.495, 7.601], [9.944, 7.774, 7.87], [8.963, 8.174, 13.634], [0.305, 4.795, 11.93], [5.924, 9.937, 6.768], [8.842, 2.826, 8.015], [9.782, 9.438, 9.825], [4.935, 7.755, 5.705], [0.576, 4.932, 6.804], [10.242, 9.147, 5.676], [10.058, 6.791, 10.298], [9.287, 0.386, 9.307], [5.77, 2.664, 9.408], [5.98, 1.523, 8.309], [7.743, 7.883, 9.806], [6.513, 8.443, 10.757], [8.908, 4.386, 10.209], [8.483, 5.904, 12.275], [1.67, 0.915, 8.532], [10.326, 1.927, 6.045], [8.086, 10.448, 8.162], [2.857, 4.771, 12.452], [3.029, 0.234, 12.522], [10.477, 5.692, 16.938], [1.924, 8.413, 18.196], [1.924, 4.452, 22.724], [3.7, 9.442, 18.8], [8.929, 5.897, 21.194], [7.066, 5.903, 16.954], [5.199, 8.221, 18.276], [10.858, 7.03, 18.495], [9.738, 1.209, 14.845], [1.979, 0.518, 19.125], [7.172, 2.062, 20.718], [0.518, 1.77, 18.55], [1.917, 2.009, 22.662], [5.477, 8.325, 15.605], [3.672, 3.305, 22.301], [3.645, 9.95, 16.845], [7.174, 3.312, 22.305], [3.878, 5.054, 16.794], [5.427, 9.703, 22.721], [3.916, 4.374, 18.72], [10.67, 7.304, 20.703], [1.891, 8.962, 16.231], [9.022, 1.095, 18.996], [1.826, 5.863, 19.046], [9.503, 9.566, 14.96], [6.226, 9.63, 16.923], [7.177, 10.031, 20.908], [8.929, 9.709, 22.719], [7.014, 1.992, 18.611], [3.677, 4.776, 20.909], [10.116, 2.868, 16.97], [6.989, 7.065, 18.633], [10.673, 10.031, 20.897], [4.55, 5.836, 14.112], [3.671, 2.054, 20.713], [2.11, 3.279, 18.166], [5.427, 0.646, 21.199], [10.676, 8.558, 22.287], [1.924, 0.643, 21.186], [10.665, 2.058, 20.707], [10.372, 8.664, 16.491], [1.99, 4.4, 9.975], [7.964, 3.644, 18.336], [8.925, 2.016, 22.67], [5.427, 5.894, 21.198], [7.657, 10.068, 15.344], [3.678, 8.557, 22.291], [7.187, 7.31, 20.712], [3.68, 7.303, 20.708], [3.678, 10.027, 20.9], [5.421, 4.455, 22.729], [2.239, 7.137, 15.499], [5.404, 0.276, 18.998], [1.926, 7.261, 22.656], [5.213, 3.006, 18.434], [5.499, 6.428, 15.686], [7.399, 1.713, 14.876], [8.936, 7.266, 22.669], [7.176, 4.782, 20.915], [6.586, 1.226, 16.78], [8.924, 0.65, 21.192], [1.926, 5.889, 21.19], [8.671, 4.581, 16.836], [5.419, 2.012, 22.675], [8.943, 6.34, 19.016], [5.432, 7.262, 22.667], [8.926, 4.46, 22.726], [10.675, 4.776, 20.905], [5.382, 5.758, 19.156], [7.182, 8.559, 22.297], [10.672, 3.306, 22.297], [1.927, 9.703, 22.712], [3.87, 2.0, 16.15], [2.748, 6.53, 13.548], [8.107, 3.553, 15.285], [5.879, 4.253, 12.736], [7.601, 1.199, 12.902], [7.1, 6.309, 14.374], [5.662, 2.42, 14.427], [7.676, 8.717, 17.803], [1.771, 4.75, 16.555]]}, "run_times": ["melt and quench of 2 cells with the learned potential PET-MAD, 64 runs (153 atoms): 2,117 to 4,718 s each on 4 vCPUs (AMD EPYC, Intel Xeon).", "r²SCAN relaxation, 128 runs (153 atoms): 93 to 873 s each on 16 vCPUs (AMD EPYC, Intel Xeon).", "HSE06 single point, 4 runs (153 atoms): 339 to 853 s each on 16 vCPUs (AMD EPYC, Intel Xeon)."]}